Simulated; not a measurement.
{"formula": "CsHBr2", "space_group": "I4/mcm", "property": "effective masses", "method": {"name": "r²SCAN+rVV10 without spin–orbit coupling or phonons, as the bare bands' conductivity masses, averaged over each edge's carriers at 300 K", "program": "The DFT code and BoltzTraP2 26.3.1", "known_error": "In our tests against HSE06 with spin–orbit coupling, r²SCAN's mean masses were 8% off for the electrons of 12 semiconductors and 13% off for the holes of nine, which were mostly too light."}, "notes": ["A carrier's mass is the harmonic mean over directions.", "The distance to the next band is the least at one k-point, among the states within 0.1 eV of the edge.", "Spin–orbit coupling splits a degenerate valence top, and can make the holes' density-of-states mass lighter.", "The remaining notes are on the crystal's structure and ground state.", "The gap of a halide in r²SCAN+rVV10 is typically 25 to 35% too narrow, by our tests."], "caution": "The crystal's structure or ground state is in some doubt; see the notes after the results.", "values": {"electron_mass_mₑ": 0.4, "electron_masses_by_direction_mₑ": {"in the ab plane": 0.4, "along c": 0.38}, "electron_density_of_states_mass_mₑ": 0.39, "effective_density_of_conduction_states_at_300_K_per_cm3": 6e+18, "conduction_bottom_at": "Γ", "distance_to_the_next_conduction_band_eV": 0.6, "hole_mass_mₑ": 1.7, "hole_masses_by_direction_mₑ": {"in the ab plane": 1.2, "along c": 15}, "hole_density_of_states_mass_mₑ": 6.1, "effective_density_of_valence_states_at_300_K_per_cm3": 3.7e+20, "valence_top_at": "Γ", "distance_to_the_next_valence_band_eV": 0.0}, "structure": {"cell": {"a": 7.672, "c": 9.067}, "sites": [["Cs", "4a", 0, 0, 0.25], ["H", "4d", 0, 0.5, 0], ["Br", "8h", 0.1569, 0.6569, 0]], "relaxed_in": "r²SCAN+rVV10", "starting_structure": "a calculated one, made by putting other elements into a structure from the Materials Project or the Crystallography Open Database and relaxing it with the learned potential PET-OMat"}, "ground_state": {"method": "r²SCAN+rVV10", "program": "dft", "energy_above_hull_meV_per_atom": 5, "magnetic_order": "none"}, "notes_on_the_results": {"notes": ["Two bands meet at the valence top, to within 5 meV.", "The remaining notes are on the crystal's structure and ground state.", "The crystal lies 5 meV per atom above another structure of this formula, one from our own calculations in space group Pnma."]}, "run_times": {"this_property": ["r²SCAN+rVV10 single point with band energies, 2 runs (8 atoms, 45 k-points): 4 s (bands at 1 k-point) and 8 s (bands at 27 k-points) on 4 vCPUs.", "r²SCAN+rVV10 single point with band energies, 5 runs (8 atoms, 45 k-points): from 5 s (bands at 151 k-points) to 14 s (bands at 320 k-points) on 16 vCPUs, summing to 43 s.", "BoltzTraP2, band interpolation and Boltzmann transport (8 atoms, 6 bands, 536 irreducible k-points): 13 s on 4 vCPUs (AMD EPYC).", "Together these used 13 vCPU-minutes."]}}